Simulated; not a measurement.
{"formula": "CdUO4", "space_group": "Cmmm", "property": "large polarons", "method": {"name": "r²SCAN, by Fröhlich's model and Feynman's solution of it, from the band masses, the Born charges and the vibrations at Γ", "program": "dft", "known_error": "In our tests on six simple semiconductors and halides, the electrons' coupling lay within 20% of the value that follows from measurements in five (listed by Devreese, arXiv:cond-mat/0004497) and was half of it in CuCl (whose measured phonon we took from memory), and holes, edges of d or f bands and compounds of Pb, Bi or Po weren't tested."}, "notes": ["Spin–orbit coupling is left out. Where an edge is made of the levels of U, other than s levels, it can change that carrier's mass severalfold, and the other values change with the mass.", "Masses are in electron masses, at the polar phonons' energy from each band edge, and α is the Fröhlich coupling. The model leaves out short-range forces, which can trap a carrier whatever its α.", "Here k is in the reciprocal vectors of the cell that is given.", "The remaining notes are on the crystal's structure and ground state.", "Where empty 5f levels set the gap, that in r²SCAN can be far narrower than a hybrid functional's, and we haven't tested it against measurement.", "With spin–orbit coupling a gap in r²SCAN is usually too narrow, so it needn't be nearer the real one than the gap without."], "values": {"electron_frohlich_coupling": 6.56, "electron_polaron_binding_meV": null, "electron_polaron_mass_m_e": null, "hole_frohlich_coupling": 4.13, "hole_polaron_binding_meV": 272, "hole_polaron_mass_m_e": 12, "mean_longitudinal_polar_phonon_meV": 63}, "structure": {"cell": {"a": 6.871, "b": 7.059, "c": 3.526}, "sites": [["Cd", "2a", 0, 0, 0], ["U", "2c", 0.5, 0, 0.5], ["O", "4h", 0.217, 0, 0.5], ["O", "4i", 0, 0.32, 0]], "relaxed_in": "r²SCAN", "starting_structure": "a measured one from the Crystallography Open Database"}, "ground_state": {"method": "r²SCAN", "program": "dft", "energy_above_hull_meV_per_atom": 0, "magnetic_order": "none"}, "notes_on_the_results": {"notes": ["ε∞ is 4.86 and ε₀ is 14.1, and 1/ε∞ − 1/ε₀, as a mean over directions, is 0.135. The longitudinal polar modes that screen most lie between 22 and 95 meV. One mean stands for them only roughly.", "Electrons, at the zone-boundary point k = (0, 1, 0): the conductivity mass is 13, and α uses ⟨√m⟩² = 10. Summed over the polar modes, α is 6.56, and with a mean phonon of 62 meV the length √(ħ/2mω) is 2.5 Å. The polaron is bound by 465 meV, and its mass is 160. With the band's anisotropy, the coupling adds to the polaron's mass, to first order, as α = 7.24 would in a round band. By direction and band, the masses run from about 6.4 to 25 or more, so one mass stands for them only roughly. The polaron's binding and mass count as no value, since so strongly coupled a carrier may well trap itself and hop, which a large polaron's model doesn't describe. Many carriers would lie further from the edge than the band was followed, so the conductivity mass and the polaron's mass are rough.", "Holes, at a point near k = (0, 0.47, 0): the conductivity mass is 4.3, and α uses ⟨√m⟩² = 4.0. Summed over the polar modes, α is 4.13, and with a mean phonon of 62 meV the length √(ħ/2mω) is 3.9 Å. The polaron is bound by 272 meV, and its mass is 12. So heavy a carrier, with so short a length, may really be a small polaron, which this model doesn't describe. The band is no ellipsoid, and by a rough estimate its warping could change the polaron's mass by a tenth to a fifth.", "Each band within 0.12 eV of an edge is calculated out to 0.4 Å⁻¹ from it, and interpolated smoothly between the calculated directions. The conductivity mass is from the carriers' mean squared speed in those bands, by Boltzmann's weights. Their kT is set to two fifths of the phonons' energy, so that a parabolic band's current would be carried at that energy.", "For the coupling and the range of masses, a band is taken as a parabola in each direction, which understates α and the polaron's mass where it flattens further out. Where it doesn't reach the phonons' energy, the parabola is fitted where it comes nearest to that, and is rough. In the coupling, a split-off band counts by its Boltzmann factor at 300 K, or is left out if it's over 0.04 eV away and flat in some direction. A polaron's mass is the conductivity mass times the factor that Feynman's whole solution gives for the ellipsoid that best fits its band."]}, "run_times": {"this_property": ["r²SCAN DFPT Γ-point phonons, permittivity and Born charges with their ground state (6 atoms, 160 k-points, 640-point k-mesh for the field's response in a reduced basis, 1,200-point k-mesh for the sum of the electric susceptibility): 91 s on 16 vCPUs (AMD EPYC).", "r²SCAN single point with band energies, 3 runs (6 atoms, 120 k-points): from 5 s (bands at 1 k-point) to 9 s (bands at 99 k-points) on 4 vCPUs (AMD EPYC), summing to 20 s.", "Together these used 26 vCPU-minutes."]}}